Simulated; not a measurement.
{"formula": "KAgZnCl5", "space_group": "C2/c", "property": "band gap", "method": {"name": "HSE06, without phonons or spin–orbit coupling", "program": "dft", "known_error": "We have no test on such magnets, and in our tests on 44 magnetic insulators of 3d metals HSE06 missed the measured gap by 0.7 eV on average."}, "notes": ["Coordinates of k are in the reciprocal axes of the conventional cell.", "The remaining notes are on the crystal's structure and ground state.", "r²SCAN+rVV10 can choose the wrong magnetic order, or give one to a crystal that really has none."], "structure": {"cell": {"a": 8.35, "b": 11.867, "c": 9.012, "beta": 112.25}, "sites": [["K", "4e", 0, 0.3372, 0.25], ["Ag", "4a", 0, 0, 0], ["Zn", "4e", 0, 0.6756, 0.25], ["Cl", "4e", 0, 0.0699, 0.25], ["Cl", "8f", 0.1129, 0.2238, 0.6051], ["Cl", "8f", 0.1863, 0.4436, 0.9394]], "relaxed_in": "r²SCAN+rVV10", "starting_structure": "a calculated one from the Alexandria database"}, "values": {"band_gap_eV": 1.14, "gap_type": "indirect", "valence_top_at": "zone-boundary point k = (0.5, 0.5, −0.5)", "conduction_bottom_at": "zone-boundary point k = (0, 0, 0.5)", "least_direct_gap_eV": 1.26, "least_direct_gap_at": "zone-boundary point k = (0.5, 0.5, −0.5)", "sizes_of_the_largest_moments_within_atomic_spheres_μB": {"Ag": 0.35}}, "ground_state": {"method": "r²SCAN+rVV10", "program": "dft", "energy_above_hull_meV_per_atom": 32, "band_gap_eV": 0.2, "magnetic_order": "antiferromagnetic"}, "run_times": {"this_property": ["HSE06 single point with band energies, 3 runs (16 atoms, 3×3×3 k-mesh, spin-polarised): from 55 s (bands at 8 k-points) to 1.8 min (bands at 17 k-points) on 16 vCPUs, summing to 4.3 min."]}}